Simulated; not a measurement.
{"formula": "Mo2Ga5", "space_group": "P4/mbm", "property": "electric field gradients and quadrupole couplings", "method": {"name": "r²SCAN", "program": "dft", "known_error": "In our tests on 74 crystals, 83 quadrupole couplings of various elements lay typically 10% from the measured ones, and within 25% four times in five, though small ones can be far off."}, "notes": ["The gradients are for atoms at rest. Vzz is the tensor's principal value of largest size. A coupling is the size of eQVzz/h, for the isotope's tabulated quadrupole moment Q (Stone, IAEA, INDC(NDS)-0833, 2021). A site's number counts its element's sites in the structure's order."], "caution": "Some of these results are doubtful; see the notes after them.", "structure": {"cell": {"a": 9.044, "c": 2.713}, "sites": [["Mo", "4g", 0.1796, 0.6796, 0], ["Ga", "2c", 0, 0.5, 0.5], ["Ga", "8j", 0.0579, 0.1992, 0.5]], "relaxed_in": "r²SCAN", "starting_structure": "a guess, made by putting other elements into another crystal's structure, and relaxing or resizing it with learned potentials"}, "values": {"sites": {"Mo": {"Vzz_1e21_V_per_m2": -6.31, "asymmetry": 0.37, "isotope": "95Mo", "quadrupole_coupling_size_MHz": 3.36, "highest_NQR_line_MHz": 0.981}, "Ga1": {"Vzz_1e21_V_per_m2": -12.6, "asymmetry": 0.93, "Vzz_axis": "at right angles to c", "isotope": "69Ga", "quadrupole_coupling_size_MHz": 52.0, "highest_NQR_line_MHz": 29.5}, "Ga2": {"Vzz_1e21_V_per_m2": -8.01, "asymmetry": 0.67, "Vzz_axis": "at right angles to c", "isotope": "69Ga", "quadrupole_coupling_size_MHz": 33.1, "highest_NQR_line_MHz": 17.8}}}, "ground_state": {"method": "r²SCAN", "program": "dft", "energy_above_hull_meV_per_atom": 57, "magnetic_order": "none"}, "notes_on_the_results": {"notes": ["By Löwdin's projections, Ga1's p orbital along the axis of Vzz holds 0.83 electrons, and the two across it 0.61 each on average; Ga2's p orbital along the axis of Vzz holds 0.80 electrons, and the two across it 0.66 each on average. These counts move charge from anions to cations, so they compare only between sites with like neighbours, and to about 0.03 electron. In our tests such counts followed large changes of a gradient, but not always those of about 10%.", "At Mo, a coarser mesh of k-points may change the gradient by up to a quarter, or by 0.04 × 10²¹ V/m² where it is small.", "Where the asymmetry is near 1, Vzz's sign and axis say little."]}, "run_times": {"this_property": ["r²SCAN single point with electric field gradients (14 atoms, 800 k-points): 14 s on 16 vCPUs (Intel Xeon).", "r²SCAN single point with electric field gradients (14 atoms, 384 k-points): 40 s on 4 vCPUs (Intel Xeon).", "r²SCAN single point (14 atoms, 384 k-points): 68 s on 4 vCPUs (Intel Xeon).", "Together these used 11 vCPU-minutes."]}}